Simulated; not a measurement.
{"formula": "Mg4P6N12Se", "space_group": "I-43m", "property": "piezoelectric response", "method": {"name": "r²SCAN, from the Berry phases and stresses of strained cells, the Born charges and the vibrations at Γ, at 0 K", "program": "dft", "known_error": "In our tests of r²SCAN on three crystals like wurtzite, d₃₃ was 2 to 20% from the measured one, and a soft crystal's coefficients, or those whose electrons' and atoms' parts largely cancel, can be much further off."}, "notes": ["The coefficients are the independent ones of one domain, in Voigt's notation, with x along a and y in the plane of a and b. e is for a held strain, and d for a free crystal. Both change sign in the inverted crystal.", "The remaining notes are on the crystal's structure and ground state.", "The gap in r²SCAN is typically 20 to 30% too narrow, by our tests."], "structure": {"cell": {"a": 8.331}, "sites": [["Mg", "8c", 0.177, 0.177, 0.177], ["P", "12d", 0.25, 0.5, 0], ["N", "24g", 0.1436, 0.1436, 0.4202], ["Se", "2a", 0, 0, 0]], "relaxed_in": "r²SCAN", "starting_structure": "a guess, made by putting other elements into another crystal's structure, and relaxing or resizing it with learned potentials"}, "values": {"largest_longitudinal_e_C_per_m2": 0.36, "largest_longitudinal_d_pC_per_N": 1.9, "largest_shear_d_pC_per_N": 3.3, "size_of_hydrostatic_d_pC_per_N": 0.0, "largest_longitudinal_g_mV_m_per_N": 28.6, "largest_thickness_coupling_k2_percent": 0.7, "largest_shear_thickness_coupling_k2_percent": 1.5, "largest_clamped_film_e31f_C_per_m2": 0.31, "largest_harvesting_figure_GPa": 1.5, "e_C_per_m2": {"e14": 0.31}, "d_pC_per_N": {"d14": 3.3}, "elastic_constants_GPa": {"C11": 228, "C12": 115, "C44": 93.6}}, "ground_state": {"method": "r²SCAN", "program": "dft", "energy_above_hull_meV_per_atom": 0, "magnetic_order": "none"}, "notes_on_the_results": {"notes": ["The longitudinal e is largest in size along [111], at +0.36 C/m². Of that, −0.27 comes from the electrons with the atoms held, and +0.63 from the atoms' shifts, to which the vibration at 1036 cm⁻¹ (84% N and 16% P, by kinetic energy) gives +0.56.", "A plate's most nearly longitudinal thickness vibration has a coupling k² of up to 0.7%, with the plate's normal along [111]. Along it, the static permittivity with the cell held is 7.5, and the stiffness against stretching is 278 GPa. A shear thickness vibration's k² is up to 1.5%, with the normal along [110]. Its motion is along (x, y, z) = (0.00, 0.00, 1.00), with an e of 0.31 C/m² in size and a stiffness at zero field of 93.6 GPa. The static permittivity along that normal is 7.5.", "In a film that its substrate holds in the plane, the transverse coefficient e₃₁,f, which is the charge on its faces for a stretch in the plane, is up to 0.31 C/m² in size, with the film's normal along [001]. With that normal, e₃₁,f is −0.31 C/m² for a stretch along (x, y, z) = (0.71, −0.71, 0.00), against +0.31 for one across that. Of the −0.31, +0.23 comes from the electrons with the atoms held, and −0.54 from the atoms' shifts, to which the vibration at 1036 cm⁻¹ (84% N and 16% P, by kinetic energy) gives −0.49. The harvesting figure e₃₁,f²/ε is up to 1.5 GPa, with the normal along [001], where the film's relative permittivity is 7.5.", "In size, the largest longitudinal d is 1.9 pC/N, along [111]. The largest voltage coefficient g of a plate with electrodes on its faces, which is d over the free crystal's permittivity, both along its normal, is 28.6 mV m/N, along [111]. The largest shear coefficient of any cut is 3.3 pC/N in size, with the field along [001], and the shear in the plane normal to the field. The crystal isn't polar, so an equal pressure on all sides gives no polarisation."]}, "run_times": {"this_property": ["r²SCAN DFPT Γ-point phonons, permittivity and Born charges with their ground state (23 atoms, 32 k-points, further k-points of its own for the field's response): 27 s on 16 vCPUs (AMD EPYC).", "r²SCAN single point with Berry-phase polarisation, 3 runs (23 atoms, 4×4×4 k-mesh): 13 to 21 s each on 4 vCPUs (AMD EPYC), summing to 52 s.", "Together these used 11 vCPU-minutes."]}}